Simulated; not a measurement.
{"property": "core-level binding energies and their shifts (XPS)", "surface": "bare β-Si₃N₄(0001)", "species": "Cl2 (chlorine), after a reaction on the surface. It is split into 2 × Cl (bonded to the surface's Si). Within the adsorbate 1 Cl–Cl bond opened.", "structure_from": "r²SCAN+rVV10 in our DFT code relaxed it, after a search with a learned potential. That search was for the whole adsorbate and met this product on the way, so other products may lie lower, and the barrier to it wasn't calculated. In that functional it lies at -4.08 eV from the clean slab and the free adsorbate.", "series": ["Core levels of the products of the adsorption of chlorinating gases on bare β-Si₃N₄(0001), changing the gas", "Core levels of the products of the adsorption of Cl2 on β-Si₃N₄(0001), changing how the surface is ended"], "slab": "The slab was cut from the bulk crystal, with five atomic planes. Its lowest layers are held at the bulk's places, and their cut bonds are capped with H. Its top was annealed with the learned potential PET-MAD-S 1.6, and r²SCAN+rVV10 then chose among several forms. Here its cell has 45 Si, 60 N, 18 H and 2 Cl in all, on 1.50 nm², which makes 0.67 of the added species per nm². This is the cleaved face, whose threefold Si and twofold N atoms have states in the gap. The crystal's own narrow channels run straight through the slab, to its held back. The clean face is metastable, as a rearranged form of a slab of 123 atoms lies about 1.5 eV lower in r²SCAN+rVV10.", "definition": "A binding energy is the energy that takes one electron out of that atom's core shell, with the other electrons relaxed and the nuclei held, as in the main line of an X-ray photoelectron spectrum (XPS). It counts from the clean face's vacuum level, with the substrate's own lines held where they are on the clean face, as spectra are aligned in practice. A measured spectrum counts from the sample's Fermi level, and so lies several eV lower, so it's the distances between the lines here, the substrate's included, that compare with one. A shift is this line less the other, so that a positive one is a higher binding energy. Its initial-state part is the change in the depth of the shell's Kohn–Sham level without a hole, and its final-state part is the rest, which is negative where the hole is better screened. Satellites, multiplets and vibrations are left out.", "method": "Plane-wave PAW DFT in VASP 6.6.1, in r²SCAN, HSE06 and PBEsol, all on that one structure, with a cutoff of 450 eV, real-space projectors, Gaussian smearing of 0.05 eV, the Γ point, and the Coulomb kernel cut off across the vacuum. The PAW files are Si_GW, N_GW, H and Cl_GW. Each energy is the difference of two self-consistent total energies, with and without the hole (ΔSCF). The hole is spherical and has no spin, and the rest of the core is frozen. The runs are spin-polarised, with the total moment held at 0 μB. The electron leaves the slab. Our own classical correction turns the thin slab, with a hole in every cell, into a thick solid with one hole. It treats the hole as a charge in a layered dielectric (after Komsa and Pasquarello, Phys. Rev. Lett. 110, 095505, 2013), whose permittivity is the slab's own answer to a field in r²SCAN. With a hole the bands' fillings are held, with few or no empty bands, so VASP's warnings of too few bands and of their order are expected. The energy is minimised until a step gains under 3 meV, or for at most 21 steps (twice, if those still gain over 30), in PBEsol from the ground state's orbitals, and then in each other functional from the last one's. That aims at the state which grows out of the ground state, though where the hole pulls an empty level down, electrons can drift into it. Charges are Bader's, from critic2, and count the hole's own. They're only a rough guide to a shift, since a hole makes its atom's basin swell, and the border between two atoms of one element moves easily. So a species' gain of Bader electrons overstates what the hole draws from the slab, most of all where its atom is bonded to the surface. A bond here is a distance within about 0.4 Å of the sum of two covalent radii.", "scale": "The calculation gives only differences, so each functional is made to match one measured line of each element, which no shift depends on: Cl 2p3/2 at 207.39 eV in HCl gas (as given by Beach, 1985); Si 2p3/2 at 107.1 eV in SiH4 gas (our estimate from the 107.3 eV that Ozaki et al., 2016 give for Si 2p, which we take for the doublet's centre); N 1s at 405.52 eV in NH3 gas (as given by Jana and Herbert, 2023).", "known_errors": "Our lab check was on OH, water and small molecules on oxides, half of them on TiO₂. r²SCAN missed 14 measured shifts between two lines of one element in one sample by 0.30 eV on average, or 11% of their mean size (HSE06 by 0.31 eV and PBEsol by 0.29 eV), and by 1.1 at most, and had the right sign in 14 of the 14 of 0.2 eV or more. It missed 4 distances between lines of unlike elements by 0.34 eV on average, or 0.16% (HSE06 by 0.26 eV and PBEsol by 0.53 eV), and by 0.5 at most. That met our own marks. It had no case like this one, with such a species on this sort of substrate, so these values' errors may be larger. On the molecules by which we chose the PAW files, r²SCAN's shifts differed on average from those of all-electron PySCF, whose whole core relaxes, by 0.09 eV for Cl (3%; 7 molecules; 0.03 eV in the final-state part alone), 0.18 eV for Si (7%; 6 molecules; 0.11 eV in the final-state part alone) and 0.04 eV for N (1%; 8 molecules; 0.02 eV in the final-state part alone). In tests on a few insulators and semiconductors, a line moved by 0.03 eV on average and 0.16 at most with the holes twice as far apart, at the same coverage (21 holes, in PBEsol); by 0.03 eV on average and 0.10 at most with a thicker slab (9 holes, in PBEsol); by 0.01 eV on average and 0.08 at most with a finer k-mesh (15 holes, in PBEsol); by 0.03 eV on average and 0.13 at most with a cutoff of 600 eV and exact projectors (9 holes, in r²SCAN). Between our thin slabs of one compound, the distance of the substrate's own lines from each other varies by up to about 0.4 eV (0.7 in SrTiO₃). No shift of a surface species from a free molecule was checked against measurements, and such a one also has the error of the face's vacuum level. The lines are for this coverage, and include the field of the species in the other cells. In three PBEsol tests outside metals, a quarter of the coverage moved a line by 0.14 to 0.37 eV, or 14 to 27% of the species' change to the vacuum level. A line also depends on its structure: bonds 0.02 Å shorter moved one molecule's Hf 4f by 0.22 eV.", "substrate": {"about": "Its own lines are of a hole on one atom near the clean slab's middle, which is only 3 Å under its outermost atoms, moved by their initial-state shifts to the mean of that element's atoms there.", "binding_energy_eV": {"Si 2p3/2": {"r²SCAN": 106.81, "HSE06": 106.81, "PBEsol": 106.73}, "N 1s": {"r²SCAN": 402.64, "HSE06": 402.66, "PBEsol": 402.81}}, "standard_deviation_of_those_atoms'_levels_in_r²SCAN_eV": {"Si": 0.15, "N": 0.25}, "electronic_permittivity_in_the_slab's_middle_in_r²SCAN": 4.6, "change_of_the_vacuum_level_from_the_clean_face's_in_r²SCAN_eV": 0.23}, "lines": [{"line": "Cl 2p3/2", "atom": "Cl1", "which_is": "Cl, bonded to Si of the surface", "atoms_like_it_with_itself": 2, "bond_lengths_ang": {"surface Si": [2.01]}, "height_over_the_clean_face's_outermost_heavy_atom_ang": 1.5, "binding_energy_eV": {"r²SCAN": 204.59, "HSE06": 204.75, "PBEsol": 204.4}, "shifts": [{"from": "free Cl2's Cl bonded to Cl", "eV": {"r²SCAN": -3.33, "HSE06": -3.15, "PBEsol": -3.51}, "initial-state_part_in_r²SCAN_eV": -1.43, "final-state_part_in_r²SCAN_eV": -1.9}], "in_r²SCAN": {"bader_charge_without_and_with_the_hole_e": [-0.73, 0.03], "species'_gain_of_bader_electrons_with_the_hole": 0.25, "range_of_the_like_atoms'_initial-state_shifts_from_this_one_eV": [0.0, 0.11], "correction_for_the_hole's_images_already_included_eV": 1.96}}, {"line": "Si 2p3/2", "atom": "Si2", "which_is": "surface Si bonded to 3 N, and to Cl of the species", "atoms_like_it_with_itself": 2, "bond_lengths_ang": {"N": [1.7, 1.75, 1.78], "species Cl": [2.01]}, "height_over_the_clean_face's_outermost_heavy_atom_ang": -0.2, "binding_energy_eV": {"r²SCAN": null, "HSE06": null, "PBEsol": null}, "in_r²SCAN": {"range_of_the_like_atoms'_initial-state_shifts_from_this_one_eV": [0.0, 0.07]}}], "agreement_of_the_functionals": {"shifts_whose_sign_they_agree_on": 1, "shifts_whose_sign_they_disagree_on": 0, "their_mean_span": "0.36 eV, or 11% of the shifts' mean size"}, "clean_face's_top_atoms'_binding_energies_in_r²SCAN_eV": ["Si bonded to 3 N, 0.5 Å deep: 107.24", "Si bonded to 4 N, 1.6 Å deep: 106.64"], "structure": {"about": "In Å, with z along the outward normal. The atoms with lines are numbered, and the rest of the species and the slab's nearest atoms follow.", "cell_ang": [[13.158, 0.0, 0.0], [-6.579, 11.395, 0.0], [0.0, 0.0, 19.0]], "atoms": ["Cl1 0.00 0.00 0.00", "Si2 0.99 -0.21 -1.74", "Cl 1.77 3.31 -0.09", "N 2.18 1.00 -1.87", "N 0.02 -0.23 -3.20", "N 2.00 -1.67 -1.58", "Si 1.24 4.37 -1.73", "Si 1.13 -3.08 -2.02", "Si 0.94 -0.21 -4.69", "Si 3.64 -1.64 -2.03", "N -2.29 0.77 -1.82", "Si 2.52 1.98 -3.23", "N -0.43 4.53 -1.83", "Si -1.72 -0.04 -3.17", "N 1.98 5.98 -1.57", "N 1.75 3.55 -3.20", "N -0.45 -3.07 -1.79", "N 1.97 -1.61 -4.69", "N 1.96 1.19 -4.71", "N 4.46 4.60 -1.79", "N 4.08 -0.56 -3.26"]}, "run_times": ["the ground state of a slab in VASP, in PBEsol and then r²SCAN and then HSE06, with its answer to a field (125 atoms): 3,145 s on 16 vCPUs (AMD EPYC).", "a core hole of a slab in VASP, in PBEsol and then r²SCAN and then HSE06, 2 runs (125 atoms): 3,670 to 3,684 s each on 16 vCPUs (AMD EPYC)."]}